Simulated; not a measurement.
{"formula": "Mo2RuSi", "space_group": "Immm", "property": "electric field gradients and quadrupole couplings", "method": {"name": "r²SCAN", "program": "dft", "known_error": "In our tests on 74 crystals, 83 quadrupole couplings of various elements lay typically 10% from the measured ones, and within 25% four times in five, though small ones can be far off."}, "notes": ["The gradients are for atoms at rest. Vzz is the tensor's principal value of largest size. A coupling is the size of eQVzz/h, for the isotope's tabulated quadrupole moment Q (Stone, IAEA, INDC(NDS)-0833, 2021)."], "caution": "Some of these results are doubtful; see the notes after them.", "structure": {"cell": {"a": 3.113, "b": 4.148, "c": 8.695}, "sites": [["Mo", "4i", 0, 0, 0.2556], ["Ru", "2b", 0, 0.5, 0.5], ["Si", "2d", 0.5, 0, 0.5]], "relaxed_in": "r²SCAN", "starting_structure": "a calculated one from the Alexandria database"}, "values": {"sites": {"Mo": {"Vzz_1e21_V_per_m2": 4.91, "asymmetry": 0.13, "Vzz_axis": "along c", "isotope": "95Mo", "quadrupole_coupling_size_MHz": 2.61, "highest_NQR_line_MHz": 0.781}, "Ru": {"Vzz_1e21_V_per_m2": 8.23, "asymmetry": 0.15, "isotope": "101Ru", "quadrupole_coupling_size_MHz": 91.6, "highest_NQR_line_MHz": 27.4}, "Si": {"Vzz_1e21_V_per_m2": -1.63, "asymmetry": 0.75}}}, "ground_state": {"method": "r²SCAN", "program": "dft", "energy_above_hull_meV_per_atom": 90, "magnetic_order": "none"}, "notes_on_the_results": {"notes": ["By Löwdin's projections, Mo's d orbitals hold 5.33 electrons, and dxy + dx²−y² − (dxz + dyz)/2 − dz² is +0.12, with z along the axis of Vzz. These counts move charge from anions to cations, so they compare only between sites with like neighbours, and to about 0.03 electron. A positive imbalance makes Vzz more positive, but uneven p orbitals, which aren't counted, often outweigh it.", "At Ru and Si, a coarser mesh of k-points may change the gradient by up to a quarter, or by 0.04 × 10²¹ V/m² where it is small."]}, "run_times": {"this_property": ["r²SCAN single point with electric field gradients, 2 runs (4 atoms): 8 s (8,192 k-points) and 19 s (19,773 k-points) on 16 vCPUs (AMD EPYC).", "r²SCAN single point (4 atoms, 3,840 k-points): 48 s on 4 vCPUs (Intel Xeon).", "Together these used 10 vCPU-minutes."]}}